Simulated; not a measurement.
{"formula": "Hf6CoAs2", "space_group": "P-62m", "property": "Bader charges", "method": {"name": "r²SCAN, with Bader's analysis of the density", "program": "our DFT code", "known_error": "In our tests on over 100 crystals, our DFT code's and VASP's mean charges of an element differed by 0.01 e in the median, and by about 0.3 e at most, in perchlorates, where our DFT code's match a calculation with all the electrons."}, "notes": ["A Bader charge is not an oxidation state: in a salt it's usually smaller, and in an alloy it also counts how the atoms share the space.", "Our own script averages the atoms' charges, and gives any maximum of the density on a bond between two like atoms of a non-metal or metalloid to those atoms.", "Electrons between the atoms, as in an electride, count as an atom's unless the density has a maximum there.", "The values leave out spin–orbit coupling.", "The remaining notes are on the crystal's structure and ground state.", "r²SCAN puts the magnetic metals Cr, Fe and Co too low in energy beside many of their compounds, so one that has been made can seem unstable, most of all where that element is among its competing phases."], "structure": {"cell": {"a": 7.43, "c": 3.503}, "sites": [["Hf", "3f", 0.409, 0, 0], ["Hf", "3g", 0.7538, 0, 0.5], ["Co", "1a", 0, 0, 0], ["As", "2d", "1/3", "2/3", 0.5]], "relaxed_in": "r²SCAN", "starting_structure": "a calculated one from the Open Quantum Materials Database"}, "values": {"mean_charges_e": {"Hf": 0.97, "Co": -2.1, "As": -1.87}, "mean_basin_volumes_Å3": {"Hf": 16.7, "Co": 19.3, "As": 23.9}}, "ground_state": {"method": "r²SCAN", "program": "our DFT code", "energy_above_hull_meV_per_atom": 3, "magnetic_order": "none"}, "run_times": {"this_property": ["Our DFT code, r²SCAN single point with Bader charges (9 atoms, 686 k-points): 59 s on 4 vCPUs (AMD EPYC)."]}}